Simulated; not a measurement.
{"formula": "YCo", "space_group": "R-3m", "property": "magnetocrystalline anisotropy and orbital moments", "method": {"name": "r²SCAN with spin–orbit coupling, in the projected form, by second variation, summed by tetrahedra", "program": "dft", "known_error": "On 20 ferromagnetic metals in our tests, given their measured structures and orders, it had the measured easy direction for 16 and the anisotropy constant within a factor of two for 10, but another order can reverse its sign. r²SCAN has no unique form for spins that can tilt. On 60 random magnets with small cells, in the DFT code but with smearing, older PAW data and coarser k-meshes, the spin–orbit part in its multicollinear form, which we trust less, differed from the projected form's by a median of 21%, and had the other sign for 6. In the projected form, second variation came within 10% of self-consistent runs for 56 of the 58 of those that had both."}, "notes": ["The anisotropy is for 0 K, and includes the dipolar energy. We haven't tested the orbital moments against measurements.", "The remaining notes are on the crystal's structure and ground state.", "r²SCAN+rVV10 can give a metal moments that are too large, or that the real one lacks, and can choose the wrong order."], "values": {"anisotropy_constant_MJ_per_m3": 0.31, "anisotropy_energy_meV_per_magnetic_atom": 0.087, "easy_axis": "c", "direction_is_clear_of_the_k_point_error": true, "orbital_moments_μB": {"spins along c": {"Y": 0.0, "Co": 0.056}, "spins along a": {"Y": -0.007, "Co": 0.06}}}, "structure": {"cell": {"a": 3.89, "c": 20.66}, "sites": [["Y", "6c", 0, 0, 0.091], ["Co", "6c", 0, 0, 0.3309]], "relaxed_in": "r²SCAN+rVV10", "starting_structure": "a calculated one from the Open Quantum Materials Database"}, "ground_state": {"method": "r²SCAN+rVV10", "program": "dft", "energy_above_hull_meV_per_atom": 0, "magnetic_order": "antiferromagnetic"}, "notes_on_the_results": {"notes": ["In the calculated order, spins are parallel out to 6.74 Å, and opposed in all of the Co–Co pairs at 6.99 Å and in all at 7.15 Å. The real crystal's pattern can be another.", "Spin–orbit coupling is added to the collinear state by second variation. In r²SCAN the spin moments within atomic spheres are Y ±0.07, Co ±1.59 μB.", "The easy axis is c. Spins at right angles to it, along a, cost 0.087 meV per magnetic atom more, so K = 0.309 MJ/m³, to within about 0.028 from the k-points and how they are summed.", "In meV per magnetic atom, the energy along a less that along c is made of +0.127 from spin–orbit coupling in second variation with smearing, +0.003 from removing the smearing and −0.043 from the dipolar fields between the atoms (without a sample's shape). Half the change in each element's spin–orbit energy is Y +0.032, Co +0.094. That splits what two elements cause together equally between them, and would add up to the first part if second order were exact.", "Orbital moments are means over a site's atoms, projected on orthogonalised (Löwdin) atomic orbitals, in second variation, and positive where parallel to the atom's spin.", "The dipolar part is summed over the spin density of the run without spin–orbit coupling. It leaves out each atom's field on itself, taking an atom to be all the points that lie nearest to it. With touching spheres as the atoms, it would be −0.046 meV per magnetic atom, in place of −0.043.", "In its projected form, r²SCAN sees the spin density only along the direction that is being tested, so a tilt of the spins away from that direction has no exchange field.", "The finest k-mesh has 2,048 points. The directions' energies are summed on it by tetrahedra, which have no smearing but converge more slowly with the k-mesh. The density, the spin and orbital moments and the elements' shares have a Gaussian smearing of 0.1 eV. The PAW data and the cutoff, of 561 eV, are the defaults of the DFT code."]}, "run_times": {"this_property": ["r²SCAN single point (8 atoms, 256 k-points, spin-polarised): 26 s on 4 vCPUs (Intel Xeon).", "NumPy and SciPy, dipolar sum over the spin density: 5 s on 4 vCPUs (Intel Xeon).", "r²SCAN single point with force-theorem magnetic anisotropy, continued from the converged state, 2 runs (8 atoms, 256 k-points, spin-polarised): 80 s and 5.0 min (2,048-point k-mesh for the non-self-consistent bands) on 4 vCPUs (Intel Xeon).", "Together these used 28 vCPU-minutes."]}}